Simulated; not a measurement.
{"formula": "SrCaMgF6", "space_group": "P-31c", "property": "band gap", "method": {"name": "HSE06, without phonons or spin–orbit coupling, but for the values that name the coupling", "program": "dft"}, "structure": {"cell": {"a": 5.596, "c": 10.064}, "sites": [["Sr", "2b", 0, 0, 0], ["Ca", "2c", "1/3", "2/3", 0.25], ["Mg", "2d", "2/3", "1/3", 0.25], ["F", "12i", 0.0335, 0.372, 0.6405]], "relaxed_in": "r²SCAN", "starting_structure": "a calculated one from the Alexandria database"}, "values": {"band_gap_eV": 9.06, "gap_type": "direct", "valence_top_at": "Γ", "conduction_bottom_at": "Γ", "least_direct_gap_eV": 9.06, "band_gap_with_spin_orbit_eV": 9.06}, "ground_state": {"method": "r²SCAN", "program": "dft", "energy_above_hull_meV_per_atom": 79, "band_gap_eV": 7.67, "magnetic_order": "none"}, "notes_on_the_results": {"notes": ["Spin–orbit coupling doesn't change the gap in r²SCAN on this structure, and so is taken not to change HSE06's."], "on_the_method": {"known_error": "In our tests on 19 halides to which it gave over 6 eV, HSE06 was 2 eV narrower than the measured gap on average."}}, "run_times": {"this_property": ["HSE06 single point with band energies (18 atoms, 32 k-points, bands at 2 k-points): 26 s on 16 vCPUs (AMD EPYC).", "r²SCAN+SOC single point with band energies (18 atoms, 48 k-points, with a search for the band edges over many further k-points): 12 s on 16 vCPUs (AMD EPYC).", "Together these used 10 vCPU-minutes.", "Of these, the runs added for a study of the band edges with spin–orbit coupling (methods run: r²SCAN+SOC) used 3.2 vCPU-minutes.", "A calculation may also rest on runs that weren't added for it."]}}